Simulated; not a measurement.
{"formula": "GaAlAs2", "space_group": "R3m", "property": "a calculation that gave no result", "of": {"calculation": "a switching path"}, "method": {"name": "a switching path, for the crystal as relaxed in r²SCAN", "program": "The DFT code for the ground state"}, "notes": ["The remaining notes are on the crystal's structure and ground state.", "The gap in r²SCAN is typically 20 to 30% too narrow, by our tests."], "structure": {"cell": {"a": 4.012, "c": 19.652}, "sites": [["Ga", "3a", 0, 0, 0], ["Al", "3a", 0, 0, 0.4995], ["As", "3a", 0, 0, 0.125], ["As", "3a", 0, 0, 0.6247]], "relaxed_in": "r²SCAN", "starting_structure": "a calculated one from the Materials Project"}, "ground_state": {"method": "r²SCAN", "program": "dft", "energy_above_hull_meV_per_atom": 3, "magnetic_order": "none"}, "notes_on_the_results": {"notes": ["The polarisation would be the change from a reference, a non-polar structure halfway to the reversed crystal, and each one that DFT was given couldn't be relaxed, or changed too far as it relaxed. The search found only far references, which take a large shear, or a shift of over 1.2 Å for some atom or 0.56 Å as a root mean square. A real crystal may well not switch by so long a route."]}, "run_times": {"this_calculation": ["r²SCAN relaxation, 3 runs (4 atoms): from 11 s (108 k-points, 14 steps) to 19 s (500 k-points, 8 steps) on 4 vCPUs (AMD EPYC), summing to 42 s.", "r²SCAN relaxation (4 atoms, 2,916 k-points, 4 steps): 18 s on 16 vCPUs (AMD EPYC).", "Together these used 7.6 vCPU-minutes."]}}